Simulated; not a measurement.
{"formula": "TbS2", "space_group": "P4/nmm", "property": "optical response and colour of a metal", "method": {"name": "r²SCAN", "program": "our DFT code", "known_error": "In our tests on 21 metals, its reflectance near 633 nm missed the measured one by 4 percentage points in the median, but by 19 to 28 in copper, TiN and AuAl₂, and in an earlier test by 38 in VN."}, "notes": ["The spectrum is that of independent particles, without local fields or spin–orbit coupling. The free electrons' damping isn't calculated, but taken as 0.1 eV. The transitions between bands are smeared by 0.1 eV, and their lifetimes, which would smooth peaks and dips, are left out.", "The 4f electrons of Tb are held in the core, so every transition from or to them is missing.", "The lowest plasmon is taken as the first energy at which ε₁ rises through zero with an ε₂ under 2, or under 5 if that zero is sharp. The strongest peak of energy loss can lie far higher.", "The remaining notes are on the crystal's structure and ground state.", "A real form can lie above another if it is made at high pressure or temperature. DFT can also misrank two forms, as r²SCAN puts rutile above anatase, and hcp Co above bcc.", "Tb is calculated as trivalent, with its 4f electrons held in the core, so their moment and levels are left out. Its PAW file is pslibrary's, regenerated with an added f projector that was set by agreement with VASP."], "caution": "The crystal's structure or ground state is in some doubt; see the notes after the results.", "values": {"unscreened_plasma_energy_of_free_electrons_eV": 5.41, "least_unscreened_plasma_energy_over_polarisations_eV": 0.2, "polarisation_of_plasmon_and_onset": "across c", "lowest_plasmon_eV": 2.52, "interband_onset_eV": null, "width_of_clear_window_above_plasmon_eV": 0.0, "reflectance_percent": {"450 nm": 13, "550 nm": 40, "633 nm": 59, "650 nm": 61}, "permittivity_at_633_nm": {"ε1": -0.24, "ε2": 1.3}, "dip_in_reflectance": {"wavelength_nm": 450, "reflectance_percent": 13}, "interband_ε2": {"0.5 eV": 4.2, "0.75 eV": 1.2, "1 eV": 0.69, "1.25 eV": 0.73, "1.5 eV": 0.84, "2 eV": 0.97, "3 eV": 1.2, "5 eV": 9.2}, "plasmonic_quality_−ε1/ε2_at_633_nm": 0.18, "colour_CIELAB": {"L*": 71, "a*": 9, "b*": 44, "C*": 45}, "sunlight_absorbed_by_an_opaque_piece_percent": 46, "daylight_through_a_10_nm_film_percent": 70, "width_of_hyperbolic_range_eV": 1.95, "absorption_of_a_small_sphere_in_water_um2_per_um3": {"400 to 700 nm": 30, "700 to 1350 nm": 2.8}, "mean_interband_ε2_from_800_to_2500_nm": 1.1}, "structure": {"origin_choice": 2, "cell": {"a": 3.872, "c": 7.958}, "sites": [["Tb", "2c", 0.25, 0.25, 0.2734], ["S", "2a", 0.75, 0.25, 0], ["S", "2c", 0.25, 0.25, 0.6323]], "relaxed_in": "r²SCAN", "starting_structure": "a calculated one from the Materials Project"}, "ground_state": {"method": "r²SCAN", "program": "our DFT code", "energy_above_hull_meV_per_atom": 73, "magnetic_order_without_4f_moments": "none"}, "notes_on_the_results": {"notes": ["A reflectance is a flat surface's at normal incidence, and the colour is that of its mirror reflection in daylight. They and ε are means over polarisations. The film is free-standing, and the sunlight is AM1.5G. The sphere is far smaller than the wavelength, and a value for a range is a mean over photon energy. The dip is the lowest clear local minimum from 390 to 750 nm, and its place is only rough.", "The crystal is so anisotropic that the film is calculated from the whole tensor of ε, and not from its mean. The film's value is the daylight that passes through flat grains which are much wider than the wavelength, averaged over all their orientations, for unpolarised light that falls face on. A single crystal 10 nm thick would pass 59 to 81%, depending on its orientation. A film whose grains are far smaller than its thickness would pass 69%, by Bruggeman's effective medium. We haven't tested either model of the grains against a measured film, and grains of a size between them can give a value outside both.", "The free electrons' plasma energy is 5.41 eV (6.6 across c and 0.2 along c). The plasmon is given for light polarised across c, where the crystal conducts best. With the transitions between bands, the lowest plasmon lies at 2.52 eV, where that polarisation's ε₁ rises through zero and ε₂, with the free electrons' part, is 1.5. By axis, the lowest plasmons are: 2.52 eV across c and none under 8 eV (a zero at 6.25 eV is too damped) along c.", "Up to 8 eV, the mean ε₂ of the transitions between bands has a local peak of 12 at 5.9 eV. For light polarised across c, the ε₂ of the transitions between bands is already over 1 at 0.3 eV, the lowest energy that is looked at, so no onset is given. But it falls under 1 higher up. Counting only energies below 5 eV, it stays there longest from 0.97 eV, and that stretch ends at 1.39 eV. It is over 1 at the plasmon, so no clear window, in which it would stay under 1, opens there.", "At 633 nm, by axis, ε is −4.7 + 1.7i across c and 8.7 + 0.54i along c. Depending on the polarisation, it reflects 77% across c and 25% along c, a contrast of 52 points.", "Between 0.5 and 5 eV, a small sphere of it in water absorbs with its most prominent peak at 2.07 eV, where its cross-section for each volume is 88 μm² per μm³ and ε is −3.4 + 1.7i for the polarisation that absorbs most. The sphere's plasmon needs ε₁ near −3.5 and a small ε₂.", "From 0.3 eV, the lowest energy that is looked at, to 2.25 eV the crystal is hyperbolic: ε₁ is negative for one polarisation and positive for another, and in both larger in size than ε₂. The loss matters least at 1.08 eV, where ε is −32 + 4.4i across c and 8.1 + 0.25i along c. Its upper end is set by the negative ε₁, and just beyond it ε is −1.6 + 1.7i across c.", "The remaining notes are on the crystal's structure and ground state.", "The crystal lies 73 meV per atom above another structure of this formula, one from the Materials Project in space group P2_1/c."]}, "run_times": {"this_property": ["Our DFT code, r²SCAN single point with independent-particle optics (6 atoms, 486 k-points, 69 bands, k·p interpolation between the k-points): 33 s on 4 vCPUs (AMD EPYC)."]}}